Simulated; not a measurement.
{"formula": "VCrNi14", "space_group": "P4/mmm", "property": "plasma frequency and Fermi velocity", "method": {"name": "r²SCAN", "program": "The DFT code and BoltzTraP2 26.3.1", "known_error": "In our tests on 28 metals, its plasma frequencies missed the measured ones by 13% in the median and were mostly too high, most of all in the magnets Fe and FeSn, at 1.7 and 2.6 times the measured."}, "notes": ["BoltzTraP2 interpolated the bands from 5110 irreducible k-points. The sums over the Fermi surface are at 300 K, without spin–orbit coupling. The plasma frequency is Drude's, unscreened. All electrons are taken to have one mean free path λ, which isn't calculated. Correlations that make electrons heavier are left out.", "These are the figures of the magnetic order that is given, and can change much with that order.", "The remaining notes are on the crystal's structure and ground state.", "r²SCAN puts the magnetic metals Cr, Fe and Co too low in energy beside many of their compounds, so one that has been made can seem unstable, most of all where that element is among its competing phases.", "r²SCAN can give a metal moments that are too large, or that the real one lacks, and can choose the wrong order."], "caution": "The crystal's structure or ground state is in some doubt; see the notes after the results.", "values": {"plasma_frequency_eV": 3.05, "rms_fermi_velocity_1e5_m_per_s": 1.73, "resistivity_times_mean_free_path_1e-16_ohm_m2": 11.4, "lowest_plasma_frequency_eV": 2.58, "highest_plasma_frequency_eV": 3.26, "resistivity_times_mean_free_path_along_best_axis_1e-16_ohm_m2": 10.4, "resistivity_times_mean_free_path_along_worst_axis_1e-16_ohm_m2": 13.9, "spin_polarisation_of_current_percent": 14}, "structure": {"cell": {"a": 4.953, "c": 6.998}, "sites": [["V", "1a", 0, 0, 0], ["Cr", "1c", 0.5, 0.5, 0], ["Ni", "1b", 0, 0, 0.5], ["Ni", "1d", 0.5, 0.5, 0.5], ["Ni", "2e", 0, 0.5, 0.5], ["Ni", "2f", 0, 0.5, 0], ["Ni", "8r", 0.2493, 0.2493, 0.2518]], "relaxed_in": "r²SCAN", "starting_structure": "a calculated one from the Alexandria database"}, "ground_state": {"method": "r²SCAN", "program": "dft", "energy_above_hull_meV_per_atom": 29, "magnetic_order": "ferrimagnetic", "kind_of_order_is_decided_in_this_method": false}, "notes_on_the_results": {"notes": ["The plasma frequency is 3.26 eV in the ab plane and 2.58 along c, with a root mean square of 3.05.", "The resistivity times λ is 10.4 × 10⁻¹⁶ Ω m² in the ab plane and 13.9 along c, with a harmonic mean of 11.4.", "The mean plasma frequency is 2.31 eV for the majority spin and 2.00 eV for the minority spin, which add in squares. In these sums the two spins have 0.28 and 1.00 states per eV and atom, with root-mean-square velocities of 2.78 and 1.28 × 10⁵ m/s. With one relaxation time, the current's spin polarisation is 14%, in favour of the majority spin.", "The remaining notes are on the crystal's structure and ground state.", "The magnetic order is undecided, since the lowest states are too close to rank with confidence."]}, "run_times": {"this_property": ["r²SCAN single point with band energies, 43 runs (16 atoms, 1,200 k-points, spin-polarised): from 35 s to 3.2 min (both of those: bands at 269 k-points) on 16 vCPUs, summing to 70 min.", "BoltzTraP2, band interpolation and Boltzmann transport, 5 runs (16 atoms): from 7 s (27 bands, 60 irreducible k-points) to 46 s (28 bands, 1,869 irreducible k-points) on 4 vCPUs (AMD EPYC), summing to 82 s.", "BoltzTraP2, band interpolation and Boltzmann transport (16 atoms, 28 bands, 5,110 irreducible k-points): 2.6 min on 32 vCPUs (AMD EPYC).", "Together these used 20 vCPU-hours."]}}